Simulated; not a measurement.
{"formula": "C26H16N4O4", "space_group": "P-1", "property": "relaxed structure and formation energy", "method": {"name": "r²SCAN+rVV10", "program": "dft", "known_error": "On molecular and organic crystals with hydrogen in our tests, none with a Hubbard U, it put 14 formation energies 0.1 eV per atom below their measured enthalpies, and made volumes 5% too small, on average. Its competing phases and elements may have used any of our builds. Put on one zero, their energies agreed within 0.13 meV per atom in nine of ten, but about one magnetic run in fifty ended in another state."}, "notes": ["The hull is built from a list of measured and predicted phases of these elements, in the same method. Most of those were relaxed by a learned potential and then loosely by DFT, which in a few left the potential's cell as it was.", "The formation energy leaves out zero-point energy, which matters with so much hydrogen.", "The cohesive energy is relative to free atoms, and not to free molecules.", "An organic compound can lie far above the hull and still keep, since its bonds change only over high barriers.", "The groups are judged by their atoms' distances, and leave out bonds to metals.", "A label such as C1 counts that element's sites, in the structure's order.", "The formation energy is relative to graphite, H₂ molecules, O₂ molecules and N₂ molecules.", "Our list of phases has no other structure of this formula, so none was compared."], "caution": "Some of these results are doubtful; see the notes after them.", "structure": {"cell": {"a": 5.465, "b": 7.217, "c": 12, "alpha": 76.47, "beta": 87.36, "gamma": 88.74}, "sites": [["C", "2i", 0.0213, 0.0572, 0.0392], ["C", "2i", 0.0914, 0.6643, 0.878], ["C", "2i", 0.0911, 0.3234, 0.3914], ["C", "2i", 0.1316, 0.7677, 0.5761], ["C", "2i", 0.1331, 0.7847, 0.9588], ["C", "2i", 0.1648, 0.4098, 0.2684], ["C", "2i", 0.1721, 0.2648, 0.5912], ["C", "2i", 0.1876, 0.8379, 0.46], ["C", "2i", 0.2176, 0.0111, 0.1131], ["C", "2i", 0.2451, 0.3387, 0.4775], ["C", "2i", 0.27, 0.1341, 0.191], ["C", "2i", 0.3236, 0.742, 0.0329], ["C", "2i", 0.3656, 0.8549, 0.1099], ["H", "2i", 0.0656, 0.5438, 0.2389], ["H", "2i", 0.2589, 0.7872, 0.6391], ["H", "2i", 0.2914, 0.275, 0.6596], ["H", "2i", 0.3581, 0.9124, 0.4318], ["H", "2i", 0.361, 0.4372, 0.2597], ["H", "2i", 0.4217, 0.4059, 0.4557], ["H", "2i", 0.4427, 0.6207, 0.0315], ["H", "2i", 0.5169, 0.822, 0.1667], ["O", "2i", 0.2223, 0.527, 0.8718], ["O", "2i", 0.4476, 0.1106, 0.2508], ["N", "2i", 0.0409, 0.8226, 0.3766], ["N", "2i", 0.1099, 0.2884, 0.1908]], "relaxed_in": "r²SCAN+rVV10", "before_relaxation": {"source": "a measured one from the Crystallography Open Database", "space_group": "P-1", "cell": {"a": 5.588, "b": 7.545, "c": 11.984, "alpha": 77.11, "beta": 88.39, "gamma": 87.41}, "sites": [["C", "2i", 0.0214, 0.0568, 0.0383], ["C", "2i", 0.0897, 0.6698, 0.882], ["C", "2i", 0.0919, 0.3215, 0.3905], ["C", "2i", 0.1216, 0.7655, 0.5781], ["C", "2i", 0.1319, 0.7893, 0.9621], ["C", "2i", 0.16, 0.4031, 0.2673], ["C", "2i", 0.1711, 0.2657, 0.5904], ["C", "2i", 0.1736, 0.831, 0.4636], ["C", "2i", 0.2175, 0.0138, 0.1131], ["C", "2i", 0.2405, 0.3361, 0.4782], ["C", "2i", 0.2671, 0.1353, 0.1906], ["C", "2i", 0.3216, 0.7503, 0.0362], ["C", "2i", 0.3632, 0.8622, 0.1117], ["H", "2i", 0.0731, 0.5189, 0.2427], ["H", "2i", 0.2279, 0.7794, 0.6336], ["H", "2i", 0.2742, 0.2769, 0.6478], ["H", "2i", 0.317, 0.8893, 0.4444], ["H", "2i", 0.3297, 0.4262, 0.2625], ["H", "2i", 0.3857, 0.3928, 0.4618], ["H", "2i", 0.4223, 0.6488, 0.0359], ["H", "2i", 0.491, 0.8339, 0.1615], ["O", "2i", 0.2183, 0.5365, 0.8777], ["O", "2i", 0.4398, 0.1108, 0.2528], ["N", "2i", 0.032, 0.8165, 0.3784], ["N", "2i", 0.1082, 0.2845, 0.189]]}}, "values": {"formation_energy_eV_per_atom": -0.139, "energy_above_hull_meV_per_atom": 211, "cohesive_energy_eV_per_atom": 5.51, "band_gap_eV": 1.71, "gap_is_direct": true, "least_direct_gap_eV": 1.71, "density_g_per_cm3": 1.62, "volume_Å3_per_atom": 9.19, "magnetic_order": "none", "covalent_groups_of_non_metals_per_formula_unit": {"C26H16N4O4": 1}, "dimensions_of_bonding": 0, "is_polar": false, "nearest_neighbours_Å": {"C–H": 1.08, "C–O": 1.22, "C–N": 1.33, "C–C": 1.38}, "neighbours": {"C1, C3, C5 and C9": "3 C at 1.38 to 1.50 Å", "C2 and C11": "1 O at 1.22 Å, 1 N at 1.39 to 1.40 Å and 1 C at 1.47 Å", "C4, C10, C12 and C13": "1 H at 1.08 to 1.09 Å and 2 C at 1.38 to 1.40 Å (C–C–C 119 to 121°)", "C6": "2 H at 1.09 Å (109° apart), 1 N at 1.46 Å and 1 C at 1.50 Å (N–C–C 113°)", "C7 and C8": "1 H at 1.09 Å, 1 N at 1.33 to 1.34 Å and 1 C at 1.39 Å (N–C–C 123 to 124°)", "H1, H2, H3, H4, H5, H6, H7 and H8": "1 C at 1.08 to 1.09 Å", "O1 and O2": "1 C at 1.22 Å", "N1": "2 C at 1.33 and 1.34 Å (117° apart)", "N2": "3 C (1 at 1.39, 1 at 1.40 and 1 at 1.46 Å)"}, "lowest_mixture_of_other_formulas": [{"formula": "C", "share_of_atoms": 0.5}, {"formula": "NH3·H2O", "space_group": "Pbca", "share_of_atoms": 0.28, "formation_energy_eV_per_atom": -0.675}, {"formula": "NH4CH2O2N", "space_group": "Ibam", "share_of_atoms": 0.22, "formation_energy_eV_per_atom": -0.731, "structure_is_from": "the Materials Project"}], "energy_above_that_mixture_meV_per_atom": 211}, "measured": ["Measured at an unlisted temperature: a = 5.588 Å, b = 7.545 Å, c = 11.984 Å, α = 77.11°, β = 88.39° and γ = 87.41° (Li et al., New J. Chem., 2017; COD 7056248). The relaxed volume is 6.6% smaller. In the measured cell, the relaxed fractional coordinates put every atom but H within 0.12 Å of its measured place, and every H within 0.31 Å. A measured place of H is often rough, above all where it was found with X-rays, which hardly see H and put it too near the atom that it is bonded to."], "notes_on_the_results": {"notes": ["DFT reaches this structure both by itself and after a learned potential has taken the relaxation's first steps. No distortion of lower symmetry was looked for, except any that an order of spins or orbitals brings, so the crystal may be unstable against one.", "Its volume ends 7% smaller than in the measured structure from which it began. The calculation leaves out thermal and zero-point expansion.", "The strongest bonds, judged by their lengths, form separate C₂₆H₁₆O₄N₄ groups, and the shortest contact between those is H–H at 2.12 Å. Between atoms other than H it is C–N at 3.02 Å.", "No moments survive from a start with parallel spins.", "The band gap is direct, at the zone-boundary point k = (0.5, 0.5, 0). The conduction bands are as low at a point near k = (0.46, −0.27, 0.31), to within 0.01 eV. Here k is in the reciprocal axes of the conventional cell.", "In our tests on crystals of molecules, so narrow a gap in r²SCAN+rVV10 was typically 25 to 40% narrower than HSE06's, which may itself be too narrow."]}, "run_times": {"relaxation_and_ground_state": ["The learned potential PET-MAD, first guess at the structure, which DFT may not use (50 atoms): 46 s on 4 vCPUs (AMD EPYC).", "r²SCAN+rVV10 single point, 2 runs (50 atoms, 24 k-points, spin-polarised): 12 to 13 s each on 16 vCPUs (AMD EPYC).", "r²SCAN+rVV10 relaxation, 5 runs (50 atoms): from 9 s (24 k-points, 2 steps) to 45 s (24 k-points, 16 steps) on 16 vCPUs (AMD EPYC), summing to 1.7 min.", "r²SCAN+rVV10 single point with band energies, 3 runs (50 atoms, 24 k-points): from 13 s (bands at 45 k-points) to 23 s (bands at 111 k-points) on 16 vCPUs (AMD EPYC), summing to 53 s.", "Together these used 52 vCPU-minutes."]}}